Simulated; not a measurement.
{"fragment": "CH3CH(CH)CH3", "formula": "C4H8", "face": "γ-TiAl(110)", "about": "Part of a network of reactions for the thermal atomic layer deposition of TiAl on itself. The slab was cut from the crystal at rev-vdW-DF2's lattice (a = 2.808, c = 4.064 Å), and is 8.4 Å thick, with its lowest 57% of atoms held and Al outermost. Its indices are those of the usual four-atom cell, whose a is √2 times that one. In rev-vdW-DF2 it had the lowest surface energy, by only 1 to 3%, of 8 endings of 5 low-index faces that aren't polar, each in its smallest cell, at chemical potentials midway between those of the film's equilibria with its two neighbouring solids. In rev-vdW-DF2's tests of this slab with Cl, CO and an adatom, a finer k-mesh than the energies' moved an energy of adsorption by up to 0.02 eV (1.3%), a wider cell (where the site was the same) by 0.02 eV (1.4%), and more held layers by 0.09 eV (6.0%), where the percentages are of those energies' mean size. The film is taken to be this form of the crystal, though it may grow in another, or be amorphous. The clean slab has no moment in rev-vdW-DF2, but r²SCAN+rVV10 has a magnetic state that is 5 meV an atom lower, which isn't used.", "method": "Plane-wave PAW DFT. rev-vdW-DF2 made the structures and vibrations, from starts that learned potentials proposed, and r²SCAN+rVV10, optB88-vdW and RPBE are single points on those structures. optB88-vdW is close kin to rev-vdW-DF2, so their agreement shows little, and RPBE has no dispersion, so it binds large fragments too weakly. A star marks what is adsorbed. Each fragment is alone in its cell on a clean face, where a film that grows is crowded and rough. Energies are electronic, with no zero-point energy unless they say so. The slab is Al48Ti36, with its lowest 48 atoms held, in a cell of 1.37 nm² by 25 Å, with a dipole correction. Its k-mesh is 2×2 shifted for structures and 3×3 for energies, which are extrapolated from a Gaussian smearing of 0.2 eV. Each energy had a search for lower electronic states. rev-vdW-DF2's also tested for a magnet, and the other methods have spin only where it found one. Free molecules and solids were relaxed in rev-vdW-DF2 too, in cells and meshes of their own, and each method has one cutoff for them and the slab. Atoms count as bonded within 1.22 times the sum of their covalent radii plus 0.1 Å, and hollows of different stacking aren't told apart. Wavenumbers are with the slab held still, so by the reduced mass the stretch of a bond to one of its atoms is too low, by up to about half where that atom is much the lighter.", "search": "The learned potential PET-MAD relaxed 112 starts, which were made by docking it at random sites. It then tried 64 changes to the lowest. Another learned potential relaxed 144 more starts. DFT relaxed 5 of the proposed structures.", "known_errors": ["Against 9 binding energies of H, O and small molecules on Ru, Rh and Ir, derived from measurements, the mean absolute error was 0.33 eV (29% of the mean size) in rev-vdW-DF2, 0.49 (43%) in r²SCAN+rVV10, 0.33 (29%) in optB88-vdW and 0.29 (25%) in RPBE. In rev-vdW-DF2, all of them were too strong. RPBE's error is mostly that of NH₃ and two alkanes, which it binds too weakly or not at all. In rev-vdW-DF2, 7 differences between them of over 0.2 eV (0.61 on average) were 25% off, and 100% had the right sign. So rev-vdW-DF2 missed our pass mark (0.2 eV and 25%, with differences under 50% off and 85% right in sign). Trends between faces are barely tested. No measured case had a halogen, a precursor or a large ligand, or was on Mo or a compound.", "A random 75 early fragments were searched again, about three times as hard and from another seed. In rev-vdW-DF2 that found a state over 0.1 eV lower (3% of a mean formation energy) in 6 of them, by at most 0.8 eV. The larger ones among them had had about 50 to 65 starts on PET-MAD, where later ones have 112."], "first_starts_that_became_something_else_on_PET-MAD": {"CH3C(CH2)CH3*": 2, "cyclo[CH(CH3)CH2CH2]*": 1}, "formation_energy_eV": {"reaction": "4 CH4(g) → CH3CH(CH)CH3* + 4 H2(g)", "rev-vdW-DF2": 2.42, "r²SCAN+rVV10": 2.72, "optB88-vdW": 2.43, "RPBE": 3.83, "range": "1.41 eV, 49% of their mean size (0.30 eV without RPBE)", "signs": "agree"}, "in_rev-vdW-DF2": {"bonded": "C to 2 Al and 2 Ti; H to 1 Ti", "bonds_to_the_slab_Å": {"C1–Al(s)": [2.21, 2.21], "C1–Ti(s)": [2.28, 2.31], "H2–Ti(s)": [1.98]}, "own_bonds_Å": {"C1–H2": 1.16, "C1–C3": 1.57, "C3–C5": 1.53, "C3–C9": 1.53}, "bader_charge_e": -1.46, "bader_charges_e": {"C1": -1.37, "C3": 0.08, "C5": -0.0, "C9": -0.0}, "work_function_eV": {"clean": 4.29, "with_it": 3.84}, "d_band_centre_of_the_bonded_atoms_when_clean_eV": 1.13, "largest_move_of_a_slab_atom_Å": 0.11, "wavenumbers_cm-1": "76 78 99 202 233 262 267 314 420 501 509 691 792 886 895 922 1051 1077 1122 1256 1294 1342 1364 1406 1408 1427 1435 1453 2338 2873 2876 2918 2953 2958 2990 2996", "poses_and_their_eV_above_it_on_the_structures_mesh": [["C to 2 Al and 2 Ti; H to 1 Ti", 0.0], ["C to 2 Al and 2 Ti; H to 1 Ti", 0.03], ["C to 2 Al and 1 Ti; H to 1 Ti", 0.39]], "structure_Å": "C1 0.00 0.00 0.60; H2 0.00 1.15 0.73; C3 0.00 -0.44 2.11; H4 0.00 -1.54 2.11; C5 -1.24 0.04 2.87; H6 -2.18 -0.35 2.44; H7 -1.21 -0.31 3.92; H8 -1.30 1.14 2.88; C9 1.25 0.04 2.87; H10 2.18 -0.36 2.44; H11 1.31 1.14 2.88; H12 1.22 -0.32 3.91; Ti(s) 0.00 -1.35 -1.23; Ti(s) 0.00 1.39 -1.23; Al(s) 2.13 -0.05 0.02; Al(s) -2.13 -0.05 0.02"}, "run_times": ["a search for a fragment's poses with the learned potential PET-MAD (96 atoms): 506 s on 16 vCPUs (AMD EPYC).", "relaxations with a learned potential, and not DFT (96 atoms): 23 s on one shared H100.", "rev-vdW-DF2 relaxation of a slab, 6 runs (84 to 96 atoms): 24 to 500 s each on 16 vCPUs (AMD EPYC, Intel Xeon).", "rev-vdW-DF2 single point on a slab, with a search for lower electronic states, 3 runs (84 to 96 atoms): 22 to 368 s each on 16 vCPUs (AMD EPYC).", "r²SCAN+rVV10 single point on a slab, with a search for lower electronic states, 2 runs (84 to 96 atoms): 85 to 123 s each on 16 vCPUs (AMD EPYC).", "optB88-vdW single point on a slab, with a search for lower electronic states, 2 runs (84 to 96 atoms): 35 to 55 s each on 16 vCPUs (AMD EPYC).", "RPBE single point on a slab, with a search for lower electronic states, 2 runs (84 to 96 atoms): 26 to 36 s each on 16 vCPUs (AMD EPYC).", "rev-vdW-DF2 force constants of an adsorbate by finite differences in the DFT code, 2 runs (96 atoms): 485 to 707 s each on 16 vCPUs (AMD EPYC, Intel Xeon)."]}